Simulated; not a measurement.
{"formula": "AgCu3In4Te8", "space_group": "P1", "property": "dielectric response", "method": {"name": "r²SCAN perturbation theory for the field, and r²SCAN+rVV10 finite displacements for the vibrations, at 0 K", "program": "dft", "known_error": "In our tests against measurements, in r²SCAN, electronic permittivities over 5, in transition metals' compounds, were typically 16% too high (12 crystals), and static ones under 20 in those compounds were 13% off (10, mostly measured at room temperature)."}, "notes": ["In our tests on crystals that have gaps under 1.5 eV and no Pb or Bi, the electronic permittivity was up to 40% off.", "Our six compounds of Cu had electronic permittivities 15 to 38% too high.", "The indices and the reflectance, at normal incidence, hold well below the gap and above the vibrations, and the polarisability is by Clausius and Mossotti's relation. A single permittivity is a mean over directions, and the single index and the reflectance follow from the mean electronic permittivity. The principal indices are listed lowest first, and the birefringence is their spread.", "Tensors have x along a and y in the plane of a and b, and a Born tensor is that of the atom at its site's listed position, with a row for each direction of the field. An element's sites are numbered in the structure's order.", "The listed frequencies are harmonic, at Γ and transverse, with each degenerate set given once. Stability away from Γ wasn't calculated.", "The static permittivity is for a cell that keeps its shape, so it leaves out any part from a piezoelectric strain.", "The remaining notes are on the crystal's structure and ground state.", "The ground state's two gaps alone don't show whether spin–orbit coupling has inverted the bands.", "r²SCAN+rVV10 puts Cu's and Ag's filled d levels too high, so such a compound's gap is typically 0.6 to 1.1 eV too narrow, and can close.", "With spin–orbit coupling a gap in r²SCAN+rVV10 is usually too narrow, unless the bands are inverted, so it needn't be nearer the real one than the gap without."], "caution": "Some of these results are doubtful; see the notes after them.", "values": {"static_permittivity": 13.7, "electronic_permittivity": 11.4, "ionic_permittivity": 2.26, "refractive_index": 3.38, "principal_refractive_indices": [3.348, 3.392, 3.394], "birefringence": 0.045, "reflectance_below_the_gap": 0.295, "electronic_polarisability_Å3_per_formula_unit": 91.0, "static_permittivity_tensor": [[13.5, 0, 0], [0, 13.9, 0.2], [0, 0.2, 13.6]], "electronic_permittivity_tensor": [[11.5, 0, 0], [0, 11.3, -0.1], [0, -0.1, 11.5]], "born_charges_e": [{"site": "Ag", "mean": 1.1, "tensor": [[1.07, -0.02, 0.06], [0.03, 1.13, 0.03], [-0.05, 0.03, 1.11]]}, {"site": "Cu1", "mean": 0.86, "tensor": [[0.81, -0.08, 0.14], [0.06, 0.96, 0.07], [-0.14, 0.08, 0.82]]}, {"site": "Cu2", "mean": 0.88, "tensor": [[0.87, 0.06, -0.13], [-0.05, 0.96, 0.09], [0.16, 0.08, 0.8]]}, {"site": "Cu3", "mean": 0.89, "tensor": [[0.81, 0.07, -0.17], [-0.1, 0.93, 0.02], [0.13, 0.02, 0.93]]}, {"site": "In1", "mean": 2.78, "tensor": [[2.76, 0.14, -0.3], [-0.16, 2.7, -0.06], [0.33, -0.07, 2.9]]}, {"site": "In2", "mean": 2.76, "tensor": [[2.81, 0.16, -0.29], [-0.14, 2.82, 0.03], [0.26, 0.04, 2.67]]}, {"site": "In3", "mean": 2.76, "tensor": [[2.63, -0.13, 0.27], [0.13, 2.91, 0.14], [-0.32, 0.15, 2.75]]}, {"site": "In4", "mean": 2.76, "tensor": [[2.65, -0.16, 0.31], [0.16, 2.94, 0.14], [-0.27, 0.14, 2.69]]}, {"site": "Te1", "mean": -1.77, "tensor": [[-1.56, 0.03, -0.01], [0.02, -1.51, -0.26], [-0.05, -0.36, -2.26]]}, {"site": "Te2", "mean": -1.93, "tensor": [[-1.59, -0.11, -0.05], [-0.02, -1.51, -0.24], [-0.05, -0.35, -2.69]]}, {"site": "Te3", "mean": -1.8, "tensor": [[-2.04, -0.6, -0.25], [-0.49, -1.87, -0.17], [-0.19, -0.16, -1.49]]}, {"site": "Te4", "mean": -1.91, "tensor": [[-2.03, -0.53, -0.23], [-0.42, -1.93, -0.11], [-0.25, -0.08, -1.76]]}, {"site": "Te5", "mean": -1.92, "tensor": [[-1.68, 0.04, 0.06], [0.04, -2.5, 0.31], [0.01, 0.4, -1.57]]}, {"site": "Te6", "mean": -1.78, "tensor": [[-1.46, 0.06, -0.02], [0.04, -2.33, 0.34], [-0.04, 0.45, -1.54]]}, {"site": "Te7", "mean": -1.92, "tensor": [[-2.11, 0.54, 0.33], [0.49, -1.86, -0.16], [0.25, -0.24, -1.78]]}, {"site": "Te8", "mean": -1.78, "tensor": [[-1.95, 0.54, 0.28], [0.43, -1.82, -0.16], [0.23, -0.12, -1.57]]}], "infrared_active_frequencies_cm-1": [36, 38, 40, 42, 47, 49, 50, 52, 56, 59, 60, 64, 66, 67, 86, 92, 112, 117, 125, 125, 128, 129, 132, 139, 141, 144, 150, 155, 157, 159, 160, 162, 164, 165, 166, 166, 168, 170, 171, 171, 173, 174, 176, 178, 180], "permittivity_that_each_adds": [0.0, 0.0, 0.0, 0.0, 0.01, 0.0, 0.0, 0.0, 0.07, 0.01, 0.06, 0.01, 0.01, 0.0, 0.0, 0.0, 0.01, 0.02, 0.01, 0.01, 0.0, 0.0, 0.04, 0.0, 0.02, 0.02, 0.02, 0.13, 0.12, 0.22, 0.08, 0.14, 0.26, 0.3, 0.03, 0.2, 0.13, 0.02, 0.05, 0.1, 0.05, 0.05, 0.03, 0.01, 0.01], "other_optical_frequencies_cm-1": [], "highest_polar_longitudinal_frequency_cm-1": 181}, "structure": {"cell": {"a": 6.255, "b": 7.669, "c": 11.719, "alpha": 77.33, "beta": 74.52, "gamma": 65.94}, "sites": [["Ag", "1a", 0, 0, 0], ["Cu", "1a", -0.002, 0.5024, 0.4978], ["Cu", "1a", 0.7463, 0.1274, 0.3798], ["Cu", "1a", 0.7517, 0.6254, 0.8675], ["In", "1a", 0.2471, 0.3764, 0.1273], ["In", "1a", 0.2506, 0.8768, 0.6197], ["In", "1a", 0.5002, 0.2561, 0.7444], ["In", "1a", 0.4981, 0.7466, 0.2529], ["Te", "1a", 0.0875, 0.813, 0.4357], ["Te", "1a", 0.1013, 0.3305, 0.9322], ["Te", "1a", 0.3682, 0.2085, 0.5452], ["Te", "1a", 0.4005, 0.6872, 0.0475], ["Te", "1a", 0.6386, 0.064, 0.1994], ["Te", "1a", 0.6573, 0.5658, 0.6828], ["Te", "1a", 0.8674, 0.9218, 0.8163], ["Te", "1a", 0.8731, 0.4206, 0.3301]], "relaxed_in": "r²SCAN+rVV10", "starting_structure": "a calculated one from the Materials Project"}, "ground_state": {"method": "r²SCAN+rVV10", "program": "dft", "energy_above_hull_meV_per_atom": 2, "magnetic_order": "none"}, "notes_on_the_results": {"notes": ["The least direct gap is only 0.46 eV in r²SCAN+rVV10, whose gaps are usually too narrow, so the electronic permittivity and the figures that grow with it may be too large. In our tests r²SCAN's ε∞ was 7% above measurement in GaAs, but 29% in Cu₂O, whose band edge has d states.", "Of the 2.26 that the ions add to the mean permittivity, 0.30 comes from the vibration at 165 cm⁻¹ (kinetic energy 49% Te, 37% In and 14% Cu), 0.26 from that at 164 cm⁻¹ (46% Te, 30% Cu and 24% In) and 0.22 from that at 159 cm⁻¹ (38% Te, 37% Cu and 22% In). The lowest vibration that adds 0.1 or more is at 155 cm⁻¹ (40% Te, 31% Cu and 25% In), and adds 0.13. The polar vibrations' mean frequency, weighted by what each adds and taken over inverse squares, is 144 cm⁻¹. That leaves out those under 59 cm⁻¹, which together add only 0.10.", "The lowest optical vibration's kinetic energy is 47% Te, 25% Ag, 16% In and 11% Cu, and the highest one's 52% In and 45% Te.", "Spin–orbit coupling may invert the bands, and these values, which leave it out, could then be far off."]}, "run_times": {"this_property": ["r²SCAN+rVV10 finite-difference Γ-point phonons with their ground state (16 atoms, 90 k-points): 13 min on 16 vCPUs (AMD EPYC).", "r²SCAN DFPT permittivity and Born charges with their ground state (16 atoms, 90 k-points, further k-points of its own for the field's response): 5.3 min on 16 vCPUs (AMD EPYC).", "Together these used 4.9 vCPU-hours."]}}